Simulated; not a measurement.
{"formula": "MnP2O7", "space_group": "P-1", "property": "magnetic ground state among collinear orders", "method": {"name": "r²SCAN+U (U = 1.7 eV on Mn)", "program": "dft", "known_error": "On oxides and halides with a U in our tests, it told rightly whether a magnet has a net moment or is an antiferromagnet in 158 of 184, missed measured ordered moments by 0.3 μB on average, and gave an order to 10 of 11 that really have none. Its competing phases and elements may have used one too. Put on one zero, their energies agreed within 0.13 meV per atom in nine of ten, but about one magnetic run in fifty ended in another state."}, "notes": ["The moments are spins alone, and a site's is that within a sphere whose radius is about 0.4 of its atom's shortest bond.", "A label such as Mn1 counts that element's sites, in the structure's order.", "In our tests on oxides, the gap in r²SCAN with a U missed measured ones by 0.5 eV on average, and was about as often too wide as too narrow."], "caution": "Some of these results are doubtful; see the notes after them.", "structure": {"cell": {"a": 4.684, "b": 6.744, "c": 7.778, "alpha": 91.31, "beta": 92.82, "gamma": 105.45}, "sites": [["Mn", "1a", 0, 0, 0], ["Mn", "1h", 0.5, 0.5, 0.5], ["P", "2i", 0.0229, 0.6378, 0.2616], ["P", "2i", 0.3886, 0.7544, 0.8109], ["O", "2i", 0.1231, 0.8289, 0.1579], ["O", "2i", 0.1452, 0.3331, 0.5816], ["O", "2i", 0.1929, 0.534, 0.864], ["O", "2i", 0.2045, 0.9081, 0.8236], ["O", "2i", 0.2954, 0.5626, 0.3047], ["O", "2i", 0.3448, 0.2093, 0.0618], ["O", "2i", 0.4548, 0.7344, 0.622]], "relaxed_in": "r²SCAN+U (U = 1.7 eV on Mn)", "starting_structure": "a calculated one from the Materials Project"}, "values": {"magnetic_order": "antiferromagnetic", "kind_of_order_is_decided_in_this_method": true, "net_moment_μB_per_formula_unit": 0.0, "site_moments_μB": {"Mn1": [2.57, -2.57], "Mn2": [2.58, -2.58]}, "list_of_orders": [{"order": "the ground state's order (spins opposed in none of the Mn1–Mn1 pairs at 4.68 Å, all of the Mn1–Mn2 pairs at 5.13 Å and all of the Mn1–Mn1 pairs at 6.74 Å)", "energy_meV_per_magnetic_atom": -3.1}, {"order": "spins opposed in all of the Mn1–Mn1 pairs at 4.68 Å, none of the Mn1–Mn2 pairs at 5.13 Å and none of the Mn1–Mn1 pairs at 6.74 Å", "energy_meV_per_magnetic_atom": -2.7}, {"order": "spins opposed in all of the Mn1–Mn1 pairs at 4.68 Å, all of the Mn1–Mn2 pairs at 5.13 Å and all of the Mn1–Mn1 pairs at 6.74 Å", "energy_meV_per_magnetic_atom": -2.6}, {"order": "parallel spins", "energy_meV_per_magnetic_atom": 0}]}, "ground_state": {"method": "r²SCAN+U", "program": "dft", "energy_above_hull_meV_per_atom": 0}, "notes_on_the_results": {"notes": ["By their coarse meshes of k-points, the list's energies can be several meV off.", "Spins are parallel out to 4.68 Å, and opposed in all of the Mn1–Mn2 pairs at 5.13 Å and in none at 5.41 Å. The spins form alternating (011) layers, 4.9 Å apart.", "This is the lowest state found from 13 collinear starts. The list's distances and energies, per Mn, are from rougher runs with fewer k-points, on the structure relaxed from parallel spins. With the full k-points, and relaxed only where that promised a gain, this state lies 3.1 meV per Mn below parallel spins. Relaxing this order promised next to no gain, so its structure is the one to which the parallel start relaxed. The list leaves out further states, from −2.0 up."]}}